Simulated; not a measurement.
{"formula": "ZrP2S6", "space_group": "P4_2/m", "property": "orbital make-up of the electronic states", "method": {"name": "r²SCAN, with Löwdin's projections of the states", "program": "our DFT code", "known_error": "In our tests on 61 crystals, our DFT code and VASP agreed within 0.05 eV on a centre and 1 point on a share nine times in ten, but another choice of orbitals often changes a share by 10 to 60% of itself, and typically moves a centre by 0.1 eV, or by 0.3 for an early metal's d and 0.7 for a metal's p."}, "notes": ["Our DFT code projects the states on free atoms' orbitals, made orthogonal by Löwdin's method, and our own script averages over energy, so counts and shares are approximate.", "A shell's centre is the mean energy of the middle 80% of its filled states, over all its element's atoms, and its marks are the means around their 10% and 90% points. Its count includes its share of the bonds, so a formally empty shell has one too.", "Energies are from the valence-band top, and states are counted down to −17 eV. A shell may have gaps between its marks, so its centre is a mean and needn't be a level. Weight in a distant band can pull a mark far out, and the centre too.", "The shares of the highest filled and the lowest empty state are means over any states that are degenerate with them. Those within 0.3 eV can differ, since a flatter band nearby can outweigh that state.", "The rest of the states lies in shells that aren't named, such as most elements' outer s, or in no orbital, as between the atoms. Most metals' empty p shells aren't projected on, so their neighbours' counts and shares take in part of that weight.", "The remaining notes are on the crystal's structure and ground state.", "The gap in r²SCAN is typically 20 to 30% too narrow, by our tests."], "values": {"filled_shells": {"Zr 4d": {"electrons_per_atom": 2.6, "centre_eV": null, "lower_mark_eV": null, "upper_mark_eV": -1.0}, "P 3p": {"electrons_per_atom": 2.9, "centre_eV": null, "lower_mark_eV": null, "upper_mark_eV": -2.9}, "S 3p": {"electrons_per_atom": 4.5, "centre_eV": -2.5, "lower_mark_eV": -5.9, "upper_mark_eV": -0.6}}, "shares_within_0.3_eV_of_the_valence_band_top_percent": {"S 3p": 93, "P 3p": 2, "Zr 4d": 2, "the rest": 3}, "shares_within_0.3_eV_of_the_conduction_band_bottom_percent": {"Zr 4d": 58, "S 3p": 18, "P 3p": 7, "the rest": 17}, "shares_of_the_highest_filled_state_percent": {"S 3p": 97, "Zr 4d": 1, "the rest": 2}, "shares_of_the_lowest_empty_state_percent": {"Zr 4d": 57, "S 3p": 13, "P 3p": 9, "the rest": 21}}, "structure": {"cell": {"a": 6.799, "c": 9.548}, "sites": [["Zr", "2e", 0, 0, 0.25], ["P", "4j", 0.0554, 0.3431, 0], ["S", "4j", 0.1807, 0.8405, 0], ["S", "8k", 0.2071, 0.3067, 0.1791]], "relaxed_in": "r²SCAN", "starting_structure": "a calculated one from the Materials Project"}, "ground_state": {"method": "r²SCAN", "program": "our DFT code", "energy_above_hull_meV_per_atom": 0, "magnetic_order": "none"}, "notes_on_the_results": {"notes": ["Part of Zr 4d lies far down, among the s bands, which pull its lower mark down to −9.5 eV, and can pull its centre too, which comes out at −2.89 eV, so neither is given as a value.", "Part of P 3p lies far down, among the s bands, which pull its lower mark down to −13.1 eV, and can pull its centre too, which comes out at −7.28 eV, so neither is given as a value."]}, "run_times": {"this_property": ["Our DFT code, r²SCAN single point with density of states (18 atoms, 48 k-points, 384-point k-mesh for the density of states): 27 s on 16 vCPUs (Intel Xeon)."]}}